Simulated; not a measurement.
{"formula": "BaEr2ZnO5", "space_group": "Pnma", "property": "the electronic and static permittivities, Born charges and optical vibrations at Γ", "method": {"name": "the dielectric response, starting from the crystal as relaxed in PBEsol", "program": "our DFT code", "run_in": "PBEsol", "as_run": ["Our DFT code calculated the response to a field and the vibrations at Γ by perturbation theory in PBEsol, for the relaxed crystal."], "by_quantity": ["birefringence: PBEsol, of the electrons alone, at long wavelengths; in size", "refractive index: PBEsol, of the electrons alone, at long wavelengths"], "in_general": "Perturbation theory gives the electronic permittivity and, except in most magnets, the Born charges. Where it can't take the ground state's functional, another stands in. Harmonic vibrations give the ions' part. Against measurements, r²SCAN's electronic permittivity was typically 5% off (HSE06's 2%), at worst 31% high or 66% low, and the top frequency 3%. Across 120 crystals, r²SCAN's static permittivity was typically 4% off below 20, and 21% above. Our DFT code gives the electrons' response and force constants. A repeat uses VASP. Our own scripts take slopes where runs give only forces or Berry phases, impose symmetry and sum rules, find the modes, and apply Gonze and Lee's formulas.", "caveats": ["Our PAW files hold the 4f electrons of Er in the core, as those of a trivalent ion, so its 4f moments and levels are left out unless a method treats that shell by name."]}, "notes": ["Our DFT code calculated the response to a field and the vibrations at Γ by perturbation theory in PBEsol, for the relaxed crystal."], "structure": {"cell": {"a": 12.151, "b": 5.63, "c": 6.964}, "sites": [["Ba", "4c", 0.1007, 0.25, 0.0777], ["Er", "4c", 0.2078, 0.25, 0.6206], ["Er", "4c", 0.4254, 0.25, 0.9013], ["Zn", "4c", 0.3493, 0.25, 0.3091], ["O", "4c", 0.3992, 0.25, 0.5775], ["O", "8d", 0.0654, 0.5009, 0.6647], ["O", "8d", 0.2243, -0.0002, 0.3605]], "relaxed_in": "PBEsol", "starting_structure": "a measured one from the Crystallography Open Database"}, "values": {"electronic_permittivity": 4.6, "static_permittivity": 19.8, "refractive_index": 2.145, "birefringence": 0.022, "lowest_optical_vibration_at_Γ_in_cm⁻¹": 54, "highest_vibration_at_Γ_without_the_longitudinal_shift_in_cm⁻¹": 607, "highest_vibration_at_Γ_with_the_longitudinal_shift_in_cm⁻¹": 607}, "notes_on_the_results": {"notes": ["Electronic permittivity ε∞, with the ions held: 4.65 along a, 4.61 along b and 4.55 along c, with a mean of 4.60. Well below the gap and above the vibrations, the mean gives a refractive index of 2.145, and the birefringence is 0.022.", "Born charges in e, as means over directions, with their range over an element's sites: Ba +2.82, Er +3.69 to +3.81, Zn +2.05, O −2.51 to −2.43.", "Static permittivity, with the ions free and the cell held: 18.7 along a, 21.5 along b and 19.1 along c, with a mean of 19.8. Of the 15.2 that the ions add to the mean, 1.98 comes from the vibration at 218 cm⁻¹ (kinetic energy 89% O), 1.95 from that at 295 cm⁻¹ (80% O and 14% Zn) and 1.82 from that at 271 cm⁻¹ (78% O and 13% Er). The lowest vibration that adds 0.1 or more is at 72 cm⁻¹ (71% Ba and 25% Er), and adds 0.19. The polar vibrations' mean frequency, weighted by what each adds and taken over inverse squares, is 160 cm⁻¹.", "Optical vibrations at Γ, without the longitudinal shift, run from 54 to 607 cm⁻¹, and number 105. The lowest one's kinetic energy is 53% Er, 20% Ba and 17% O, and the highest one's 99% O. With the field that a long polar wave brings, the polar vibrations reach 605 cm⁻¹ at most, so the highest frequency is still the 607 of one that isn't polar."]}, "run_times": {"this_calculation": ["Our DFT code, PBEsol DFPT Γ-point phonons, permittivity and Born charges with their ground state (36 atoms, 24 k-points, 192-point k-mesh for the field's response in a reduced basis): 26 min on 16 vCPUs (Intel Xeon)."]}}